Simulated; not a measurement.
{"material": "amorphous SiO₂/largely crystalline HfO₂ with an oxide layer of 75% B and 25% Nb", "family": "dipole layers between amorphous silica and largely crystalline hafnia", "design": {"dopant": "Nb", "codopant": "B", "share": 75}, "added_cations_1e14_per_cm2": {"B": 5.44, "Nb": 1.81}, "method": "Learned potentials made this structure. NEP89 quenched the two films, and PET-MAD relaxed them, and then, with every mass set to 25 u, melted the middle of the stack at 5000 K, held it at 3200 K for 4.5 ps, cooled it to 1400 K in 9 ps and then to 100 K, and relaxed it. r²SCAN at 500 eV (PAW, Γ point, dipole correction) then relaxed it for up to 12 steps, towards 0.12 eV/Å. Atoms tagged 0 stayed where the potentials put them, and those tagged 2 moved as one body. The undoped stacks' and crystalline oxides' values were calculated beforehand in the DFT code, with the same PAW files. A threshold shift is the vacuum step of a blank, which is the same stack with a layer of HfO₂, less this stack's.", "check_against_measurements": "This method missed its check: for six elements, differences between mean shifts were 0.32 V off, where 0.25 was allowed and predicting no change gives 0.44. That supports a large change's direction, and not its size. The other quantities are unchecked. No measured shift was compared for B. No measured shift was compared for Nb.", "limits": "There is no silicon channel, gate metal or fixed charge, and the layer was put at the interface by hand. The potentials have no explicit long-range electrostatics. PET-MAD's energies favour large dipoles more than r²SCAN's do, so it probably exaggerates differences between layers. The slab's free faces can set its gap. The melt's height is fixed by an assumed volume for each oxide, which the added thickness mostly repeats.", "note": "This is one small glass. Its step scatters from glass to glass by 0.6 to 1.2 V, depending on the layer, so only the mean of many is a prediction. A state's shares are as the DFT code divides it among the atoms, and another division would give other shares.", "zero_of_the_shifts": "The blank only adds HfO₂ to HfO₂, which should shift nothing, yet its vacuum step lies 0.26 ± 0.05 V from that of the stack with no layer, for an unknown cause. So the zero of these shifts is unsure by about that much, and those from the blank were mostly more negative than the measured ones. This layer's mean shift is negative from the blank and positive from the stack with no layer, so the calculation doesn't show which way it moves a threshold.", "threshold_shift_of_all_cells_V": {"mean": -0.099, "standard_error": 0.079, "cells": 126, "mean_from_the_stack_with_no_layer": 0.168}, "r2SCAN": {"vacuum_step_hafnia_less_silica_eV": -0.263, "slab_gap_eV": 2.912, "highest_filled_state_shares": {"Si": 0.0, "O": 0.96, "Hf": 0.04, "B": 0.0, "Nb": 0.0}, "lowest_empty_state_shares": {"Si": 0.01, "O": 0.32, "Hf": 0.02, "B": 0.02, "Nb": 0.63}, "threshold_shift_V": -1.343, "largest_force_left_eV_per_angstrom": 0.096, "dopants": {"B": {"effective_coordination_number": 3.08, "oxygen_bond_angstrom": 1.384, "share_of_its_oxygens_on_Si": 0.22, "share_of_its_oxygens_on_Hf": 0.67}, "Nb": {"effective_coordination_number": 3.93, "oxygen_bond_angstrom": 1.869, "share_of_its_oxygens_on_Si": 0.25, "share_of_its_oxygens_on_Hf": 0.5}}, "Si_O_Si_bridges": 43, "oxygens_on_one_Si": 10, "O_O_bonds": 0}, "structure_from_the_learned_potentials": {"cell_angstrom": [10.5, 10.5, 29.0], "elements": "Si Si O O Si O O Si O Si Si Si O O O O Si Si O O O O Si O O O O O Si O Si O O O O O Si O Si O Si O O O O O O O O O Si O Si Si Si Si O Si O O O O O Si Si O O O O O O Si O Hf O Hf O O O O O O O O O Hf O Hf Hf O O O O O O Hf Hf O Hf Hf O O O O O O Hf Hf O Hf Hf Hf O O Hf O Hf O O Hf O Hf O O Hf Hf O Hf O O O O O O Hf O O O O Hf O Hf O O B O B B O Nb O B O O O B O O Nb O O O O O O B", "tags": "0110000100011010001011010101101001010110101110000001011100011110110101012221211111212112122112121111211222211121222122222222121122211122112211111111111111111111111111", "positions_angstrom": [[4.136, 7.156, 6.316], [9.684, 5.13, 15.97], [7.972, 2.479, 11.288], [8.192, 3.64, 8.635], [0.783, 10.255, 5.968], [3.46, 0.611, 9.0], [5.888, 6.121, 8.535], [3.819, 6.476, 11.556], [10.328, 5.417, 7.913], [1.398, 2.364, 6.462], [1.23, 7.497, 5.887], [6.497, 6.248, 12.75], [1.305, 0.52, 12.872], [1.045, 3.868, 6.038], [2.564, 2.851, 10.054], [9.166, 0.664, 8.833], [3.33, 0.616, 7.393], [4.938, 7.411, 8.932], [4.955, 6.735, 12.665], [4.761, 0.127, 6.854], [5.811, 2.002, 12.811], [2.695, 2.935, 16.404], [5.347, 4.935, 7.513], [4.997, 7.524, 15.494], [4.253, 4.158, 8.422], [6.297, 4.647, 13.017], [7.31, 9.97, 7.069], [1.288, 6.797, 9.931], [8.887, 6.475, 10.886], [4.71, 5.647, 6.197], [8.72, 3.434, 10.174], [0.608, 2.029, 7.843], [0.932, 1.259, 5.333], [1.104, 0.655, 10.058], [3.703, 7.352, 7.875], [3.865, 4.956, 10.987], [5.804, 9.42, 7.138], [5.107, 2.728, 10.402], [7.82, 10.21, 14.714], [8.168, 1.87, 6.688], [0.004, 1.49, 9.222], [9.794, 10.191, 6.565], [6.315, 0.457, 11.108], [7.166, 6.895, 14.037], [2.37, 6.746, 12.222], [0.265, 6.257, 5.444], [1.03, 7.616, 7.517], [5.348, 8.243, 6.069], [2.071, 10.156, 6.987], [5.714, 8.797, 8.641], [7.937, 3.423, 7.061], [10.174, 2.767, 10.12], [8.584, 0.428, 7.312], [2.596, 1.222, 10.213], [3.921, 3.736, 9.936], [1.075, 7.368, 11.455], [6.418, 3.913, 6.884], [10.377, 4.962, 6.351], [2.784, 7.264, 5.459], [4.259, 7.47, 10.373], [10.081, 6.901, 11.93], [8.886, 4.875, 10.816], [8.516, 8.68, 14.688], [0.256, 6.779, 8.682], [5.059, 1.459, 11.396], [7.391, 6.776, 11.473], [2.973, 2.084, 6.763], [9.317, 7.164, 9.452], [0.846, 8.879, 5.117], [0.978, 9.514, 18.625], [8.918, 4.305, 6.106], [7.247, 1.343, 12.155], [3.641, 0.295, 23.819], [10.261, 7.293, 22.355], [6.127, 2.044, 22.055], [2.579, 1.02, 14.347], [6.125, 5.543, 22.062], [4.944, 6.941, 20.198], [3.799, 0.896, 16.159], [5.608, 2.864, 15.522], [2.421, 1.318, 18.87], [3.703, 8.972, 17.674], [0.876, 9.042, 22.063], [1.548, 5.868, 18.275], [0.874, 5.544, 22.069], [3.07, 5.63, 19.81], [2.409, 3.655, 19.813], [2.348, 2.044, 23.447], [4.6, 9.474, 15.815], [8.89, 3.792, 23.824], [8.85, 2.049, 21.86], [6.332, 10.152, 15.22], [10.465, 0.442, 20.203], [3.603, 2.05, 21.863], [9.11, 9.629, 18.757], [10.261, 3.793, 22.352], [3.926, 2.157, 19.722], [1.2, 8.984, 11.561], [2.426, 4.928, 16.705], [8.41, 3.172, 17.563], [6.126, 9.042, 22.06], [7.533, 6.64, 19.293], [0.308, 8.168, 16.54], [3.602, 9.041, 21.867], [3.639, 3.793, 23.822], [8.848, 5.542, 21.867], [2.347, 5.542, 23.452], [4.387, 8.899, 19.618], [4.636, 2.469, 17.736], [9.285, 5.497, 19.616], [2.347, 9.042, 23.45], [1.882, 7.936, 17.866], [8.89, 0.296, 23.814], [8.888, 7.293, 23.825], [7.596, 9.042, 23.448], [9.413, 5.266, 17.6], [10.264, 0.294, 22.347], [6.448, 3.792, 23.873], [3.598, 5.542, 21.865], [7.598, 2.044, 23.444], [3.638, 7.292, 23.82], [5.014, 0.294, 22.349], [6.451, 0.295, 23.873], [1.198, 3.792, 23.879], [6.077, 5.212, 19.037], [7.596, 5.542, 23.45], [7.784, 4.085, 19.374], [0.784, 2.246, 19.551], [1.201, 0.294, 23.873], [1.198, 7.295, 23.883], [6.448, 7.294, 23.876], [6.293, 9.018, 19.14], [4.691, 0.336, 20.246], [3.528, 9.826, 14.221], [5.01, 3.793, 22.348], [8.85, 9.039, 21.865], [4.992, 3.949, 20.216], [2.605, 7.639, 19.712], [0.876, 2.045, 22.06], [5.011, 7.291, 22.349], [6.346, 4.202, 17.314], [8.027, 8.511, 19.897], [9.864, 7.32, 20.235], [10.346, 3.924, 20.282], [5.945, 2.846, 17.027], [8.812, 3.81, 15.685], [8.292, 7.301, 14.637], [3.635, 2.062, 16.823], [1.222, 0.4, 15.695], [10.458, 9.601, 15.502], [0.454, 9.015, 13.772], [4.036, 6.622, 15.536], [7.999, 0.454, 13.25], [2.8, 6.891, 16.103], [9.176, 6.467, 15.19], [10.367, 9.995, 19.174], [0.756, 4.934, 15.695], [8.951, 0.317, 15.688], [4.971, 3.736, 14.112], [3.463, 2.785, 13.643], [4.112, 5.398, 18.13], [3.562, 0.868, 11.502], [6.94, 1.912, 17.287], [10.109, 2.301, 18.029], [4.115, 5.247, 15.124], [0.991, 9.715, 12.706]]}, "structure_after_r2SCAN": {"cell_angstrom": [10.5, 10.5, 29.0], "elements": "Si Si O O Si O O Si O Si Si Si O O O O Si Si O O O O Si O O O O O Si O Si O O O O O Si O Si O Si O O O O O O O O O Si O Si Si Si Si O Si O O O O O Si Si O O O O O O Si O Hf O Hf O O O O O O O O O Hf O Hf Hf O O O O O O Hf Hf O Hf Hf O O O O O O Hf Hf O Hf Hf Hf O O Hf O Hf O O Hf O Hf O O Hf Hf O Hf O O O O O O Hf O O O O Hf O Hf O O B O B B O Nb O B O O O B O O Nb O O O O O O B", "tags": "0110000100011010001011010101101001010110101110000001011100011110110101012221211111212112122112121111211222211121222122222222121122211122112211111111111111111111111111", "positions_angstrom": [[4.136, 7.156, 6.316], [10.078, 5.305, 15.89], [8.018, 2.579, 11.284], [8.192, 3.64, 8.635], [0.783, 10.255, 5.968], [3.46, 0.611, 9.0], [5.888, 6.121, 8.535], [3.917, 6.463, 11.58], [10.328, 5.417, 7.913], [1.398, 2.364, 6.462], [1.23, 7.497, 5.887], [6.628, 6.338, 12.743], [1.552, 0.408, 13.011], [1.045, 3.868, 6.038], [2.625, 2.868, 10.098], [9.166, 0.664, 8.833], [3.33, 0.616, 7.393], [4.938, 7.411, 8.932], [5.066, 6.79, 12.666], [4.761, 0.127, 6.854], [5.909, 2.084, 12.808], [3.078, 3.116, 16.517], [5.347, 4.935, 7.513], [5.307, 7.698, 15.435], [4.253, 4.158, 8.422], [6.461, 4.741, 13.012], [7.31, 9.97, 7.069], [1.302, 6.76, 9.92], [8.946, 6.544, 10.858], [4.71, 5.647, 6.197], [8.771, 3.491, 10.159], [0.608, 2.029, 7.843], [0.932, 1.259, 5.333], [1.132, 0.692, 10.094], [3.703, 7.352, 7.875], [4.024, 4.942, 11.014], [5.804, 9.42, 7.138], [5.185, 2.698, 10.357], [8.216, 10.328, 14.706], [8.168, 1.87, 6.688], [0.017, 1.487, 9.232], [9.794, 10.191, 6.565], [6.437, 0.49, 11.171], [7.422, 7.017, 13.946], [2.442, 6.67, 12.203], [0.265, 6.257, 5.444], [1.03, 7.616, 7.517], [5.348, 8.243, 6.069], [2.071, 10.156, 6.987], [5.714, 8.797, 8.641], [7.937, 3.423, 7.061], [10.206, 2.788, 10.098], [8.584, 0.428, 7.312], [2.643, 1.238, 10.239], [3.996, 3.729, 9.953], [1.164, 7.346, 11.452], [6.418, 3.913, 6.884], [10.377, 4.962, 6.351], [2.784, 7.264, 5.459], [4.274, 7.465, 10.375], [10.135, 6.968, 11.906], [8.988, 4.948, 10.746], [8.858, 8.782, 14.516], [0.256, 6.779, 8.682], [5.158, 1.477, 11.415], [7.444, 6.835, 11.403], [2.973, 2.084, 6.763], [9.345, 7.241, 9.419], [0.846, 8.879, 5.117], [1.485, 9.736, 18.586], [8.918, 4.305, 6.106], [7.354, 1.434, 12.186], [4.231, 0.454, 23.802], [10.851, 7.451, 22.339], [6.717, 2.202, 22.039], [2.873, 1.053, 14.412], [6.715, 5.701, 22.046], [5.484, 7.074, 20.165], [4.137, 1.053, 16.189], [5.956, 3.044, 15.497], [2.961, 1.544, 18.764], [4.172, 9.121, 17.7], [1.466, 9.2, 22.047], [1.929, 5.977, 18.386], [1.464, 5.702, 22.052], [3.574, 5.767, 19.839], [2.937, 3.795, 19.871], [2.938, 2.202, 23.431], [5.003, 9.655, 15.855], [9.48, 3.95, 23.808], [9.44, 2.207, 21.843], [6.781, 10.245, 15.348], [11.01, 0.636, 20.182], [4.193, 2.209, 21.847], [9.613, 9.814, 18.786], [10.851, 3.952, 22.336], [4.458, 2.318, 19.72], [1.365, 8.958, 11.566], [2.764, 5.088, 16.772], [8.868, 3.337, 17.513], [6.716, 9.201, 22.044], [8.08, 6.799, 19.307], [0.592, 8.152, 16.718], [4.192, 9.2, 21.85], [4.229, 3.951, 23.805], [9.438, 5.701, 21.851], [2.937, 5.7, 23.436], [4.925, 9.05, 19.611], [5.101, 2.611, 17.721], [9.851, 5.669, 19.548], [2.937, 9.2, 23.434], [2.314, 8.095, 17.954], [9.48, 0.454, 23.798], [9.478, 7.452, 23.809], [8.186, 9.2, 23.432], [9.798, 5.45, 17.507], [10.854, 0.452, 22.33], [7.038, 3.95, 23.857], [4.188, 5.701, 21.849], [8.188, 2.202, 23.428], [4.228, 7.451, 23.804], [5.604, 0.452, 22.333], [7.041, 0.454, 23.857], [1.788, 3.95, 23.863], [6.598, 5.389, 19.028], [8.186, 5.7, 23.434], [8.307, 4.259, 19.334], [1.298, 2.433, 19.514], [1.791, 0.453, 23.857], [1.788, 7.454, 23.867], [7.038, 7.452, 23.86], [6.821, 9.151, 19.117], [5.224, 0.492, 20.219], [4.014, 10.025, 14.192], [5.6, 3.951, 22.332], [9.44, 9.198, 21.849], [5.539, 4.102, 20.188], [3.118, 7.784, 19.736], [1.466, 2.203, 22.044], [5.601, 7.449, 22.333], [6.799, 4.36, 17.294], [8.548, 8.668, 19.916], [10.428, 7.485, 20.196], [10.879, 4.095, 20.26], [6.376, 3.01, 17.0], [9.279, 3.936, 15.618], [8.584, 7.406, 14.503], [3.995, 2.196, 16.924], [1.669, 0.178, 15.789], [10.828, 9.475, 15.526], [0.964, 8.784, 13.863], [4.35, 6.8, 15.554], [8.214, 0.633, 13.263], [3.154, 7.074, 16.187], [9.478, 6.584, 15.062], [10.873, 10.192, 19.163], [1.165, 5.177, 15.645], [9.429, 0.351, 15.616], [5.151, 3.86, 14.155], [3.641, 2.881, 13.724], [4.538, 5.557, 18.126], [3.659, 0.887, 11.498], [7.393, 2.078, 17.195], [10.62, 2.538, 17.994], [4.4, 5.419, 15.136], [1.302, 9.596, 12.797]]}, "run_times": ["melt and quench of 2 cells with the learned potential PET-MAD, 64 runs (166 atoms): 2,622 to 7,358 s each on 4 vCPUs (AMD EPYC, Intel Xeon).", "r²SCAN relaxation, 128 runs (166 atoms): 108 to 1,376 s each on 16 vCPUs (AMD EPYC, Intel Xeon).", "HSE06 single point, 4 runs (166 atoms): 600 to 848 s each on 16 vCPUs (AMD EPYC, Intel Xeon)."]}